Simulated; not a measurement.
{"series": "Atoms on a site of Se, beside another of the same in the same plane of atoms, in monolayer WSe₂", "what_changes": "what is put in", "about": "These values are gathered from the members' own records, and the series may have further members that aren't given here. A pair of members is compared in the methods that have both. The methods disagree on it if two put it in opposite orders, each by more than any stated margin, and it's otherwise too close to tell if one is within that margin. Signs are counted likewise. A percentage is null where the mean size is within the margin. Agreement between methods doesn't show that they're right.", "quantities": [{"quantity": "the neutral defect's formation energy, with every element from its own phase, in eV", "methods_and_checks": ["Plane-wave DFT, of single defects or pairs in free-standing monolayers, in cells of 72 to 252 sites at Γ, with no spin–orbit coupling. Each charge's lowest shape and spin was searched for, and charged cells are corrected to a lone defect. HSE06, r²SCAN+rVV10 and rev-vdW-DF2 are relaxed on their own lattices. The screened hybrid, whose exact exchange follows the sheet's screening, is a single point on HSE06's structure. X_Y is X on a site of Y, v a vacancy, ad an adatom and i an interstitial. The levels missed their lab check, by about 15% of the gap against 12 that were measured on substrates, and ordered those no better than chance. HSE06's type of doping was right in 24 of 26 cases. No formation energy was checked against a measurement."], "members": [{"member": "C_Se–C_Se", "HSE06": 6.59, "r²SCAN+rVV10": 6.18, "rev-vdW-DF2": 5.78}, {"member": "N_Se–N_Se", "HSE06": 2.97, "r²SCAN+rVV10": 2.06, "rev-vdW-DF2": 1.78}, {"member": "O_Se–O_Se", "HSE06": -2.67, "r²SCAN+rVV10": -3.46, "rev-vdW-DF2": -3.62}, {"member": "F_Se–F_Se", "HSE06": -0.53, "r²SCAN+rVV10": -1.36, "rev-vdW-DF2": -1.35}, {"member": "P_Se–P_Se", "HSE06": 3.08, "r²SCAN+rVV10": 2.92, "rev-vdW-DF2": 2.68}, {"member": "S_Se–S_Se", "HSE06": -0.78, "r²SCAN+rVV10": -0.91, "rev-vdW-DF2": -1.0}, {"member": "Cl_Se–Cl_Se", "note": "At the charge 0, r²SCAN+rVV10 has another shape or spin than HSE06, and rev-vdW-DF2 starts from that.", "HSE06": 2.64, "r²SCAN+rVV10": 1.8, "rev-vdW-DF2": 1.66}, {"member": "Te_Se–Te_Se", "HSE06": 1.71, "r²SCAN+rVV10": 1.78, "rev-vdW-DF2": 1.67}], "agreement": {"margin": 0.1, "all methods": {"on_each_member's_sign": {"agree": 8, "disagree": 0}, "on_each_pair's_order": {"agree": 26, "disagree": 1, "too_close_to_tell": 1}}, "r²SCAN+rVV10 against HSE06": {"on_each_member's_sign": {"agree": 8, "disagree": 0}, "on_each_pair's_order": {"agree": 26, "disagree": 1, "too_close_to_tell": 1}, "mean_difference": -0.5, "mean_absolute_difference_as_percent_of_the_mean_size": 19.7, "mean_absolute_difference_in_changes_between_members_as_percent_of_their_mean_size": 13.4}, "rev-vdW-DF2 against HSE06": {"on_each_member's_sign": {"agree": 8, "disagree": 0}, "on_each_pair's_order": {"agree": 26, "disagree": 1, "too_close_to_tell": 1}, "mean_difference": -0.676, "mean_absolute_difference_as_percent_of_the_mean_size": 25.8, "mean_absolute_difference_in_changes_between_members_as_percent_of_their_mean_size": 14.1}}}, {"quantity": "the (+1/0) level, in eV above the middle of each method's own gap", "methods_and_checks": ["Plane-wave DFT, of single defects or pairs in free-standing monolayers, in cells of 72 to 252 sites at Γ, with no spin–orbit coupling. Each charge's lowest shape and spin was searched for, and charged cells are corrected to a lone defect. HSE06, r²SCAN+rVV10 and rev-vdW-DF2 are relaxed on their own lattices. The screened hybrid, whose exact exchange follows the sheet's screening, is a single point on HSE06's structure. X_Y is X on a site of Y, v a vacancy, ad an adatom and i an interstitial. The levels missed their lab check, by about 15% of the gap against 12 that were measured on substrates, and ordered those no better than chance. HSE06's type of doping was right in 24 of 26 cases. No formation energy was checked against a measurement."], "members": [{"member": "C_Se–C_Se", "note": "HSE06's gap is 2.08 eV.", "HSE06": -1.27, "screened hybrid": -1.23}, {"member": "N_Se–N_Se", "note": "No such level was found in or near the gap."}, {"member": "O_Se–O_Se", "note": "No such level was found in or near the gap."}, {"member": "F_Se–F_Se", "note": "HSE06's gap is 2.08 eV.", "HSE06": -0.24, "screened hybrid": -0.18, "r²SCAN+rVV10": -0.24, "rev-vdW-DF2": -0.5}, {"member": "P_Se–P_Se", "note": "HSE06's gap is 2.08 eV. The defect overlaps its images, so this value depends on the cell's size.", "HSE06": -1.3, "screened hybrid": -1.25}, {"member": "S_Se–S_Se", "note": "No such level was found in or near the gap."}, {"member": "Cl_Se–Cl_Se", "note": "HSE06's gap is 2.08 eV. At the charge 0, r²SCAN+rVV10 has another shape or spin than HSE06, and rev-vdW-DF2 starts from that.", "HSE06": 0.11, "screened hybrid": 0.12, "r²SCAN+rVV10": 0.06, "rev-vdW-DF2": -0.13}, {"member": "Te_Se–Te_Se", "note": "No such level was found in or near the gap."}], "agreement": {"margin": 0.1, "all methods": {"on_each_member's_sign": {"agree": 3, "disagree": 1}, "on_each_pair's_order": {"agree": 5, "disagree": 0, "too_close_to_tell": 1}}, "screened hybrid against HSE06": {"on_each_member's_sign": {"agree": 4, "disagree": 0}, "on_each_pair's_order": {"agree": 5, "disagree": 0, "too_close_to_tell": 1}, "mean_difference": 0.04, "mean_absolute_difference_as_percent_of_the_mean_size": 5.5, "mean_absolute_difference_in_changes_between_members_as_percent_of_their_mean_size": 3.0}, "r²SCAN+rVV10 against HSE06": {"on_each_member's_sign": {"agree": 1, "disagree": 0, "too_close_to_tell": 1}, "on_each_pair's_order": {"agree": 1, "disagree": 0}, "mean_difference": -0.025, "mean_absolute_difference_as_percent_of_the_mean_size": 14.3, "mean_absolute_difference_in_changes_between_members_as_percent_of_their_mean_size": 14.3}, "rev-vdW-DF2 against HSE06": {"on_each_member's_sign": {"agree": 1, "disagree": 1}, "on_each_pair's_order": {"agree": 1, "disagree": 0}, "mean_difference": -0.25, "mean_absolute_difference_as_percent_of_the_mean_size": 142.9, "mean_absolute_difference_in_changes_between_members_as_percent_of_their_mean_size": 5.7}}}, {"quantity": "the (0/-1) level, in eV above the middle of each method's own gap", "methods_and_checks": ["Plane-wave DFT, of single defects or pairs in free-standing monolayers, in cells of 72 to 252 sites at Γ, with no spin–orbit coupling. Each charge's lowest shape and spin was searched for, and charged cells are corrected to a lone defect. HSE06, r²SCAN+rVV10 and rev-vdW-DF2 are relaxed on their own lattices. The screened hybrid, whose exact exchange follows the sheet's screening, is a single point on HSE06's structure. X_Y is X on a site of Y, v a vacancy, ad an adatom and i an interstitial. The levels missed their lab check, by about 15% of the gap against 12 that were measured on substrates, and ordered those no better than chance. HSE06's type of doping was right in 24 of 26 cases. No formation energy was checked against a measurement."], "members": [{"member": "C_Se–C_Se", "note": "HSE06's gap is 2.08 eV.", "HSE06": 0.17, "screened hybrid": 0.13, "r²SCAN+rVV10": 0.16, "rev-vdW-DF2": 0.2}, {"member": "N_Se–N_Se", "note": "HSE06's gap is 2.08 eV.", "HSE06": -0.07, "screened hybrid": -0.04, "r²SCAN+rVV10": 0.01, "rev-vdW-DF2": 0.03}, {"member": "O_Se–O_Se", "note": "No such level was found in or near the gap."}, {"member": "F_Se–F_Se", "note": "HSE06's gap is 2.08 eV.", "HSE06": 0.53, "screened hybrid": 0.55, "r²SCAN+rVV10": 0.55, "rev-vdW-DF2": 0.57}, {"member": "P_Se–P_Se", "note": "HSE06's gap is 2.08 eV. In r²SCAN+rVV10 with spin–orbit coupling a carrier spreads over the cell, unlike in HSE06.", "HSE06": -0.45, "screened hybrid": -0.42, "r²SCAN+rVV10": -0.38, "rev-vdW-DF2": -0.37}, {"member": "S_Se–S_Se", "note": "No such level was found in or near the gap."}, {"member": "Cl_Se–Cl_Se", "note": "HSE06's gap is 2.08 eV. At the charge 0, r²SCAN+rVV10 has another shape or spin than HSE06, and rev-vdW-DF2 starts from that.", "HSE06": 0.82, "screened hybrid": 0.77, "r²SCAN+rVV10": 0.78, "rev-vdW-DF2": 0.77}, {"member": "Te_Se–Te_Se", "note": "No such level was found in or near the gap."}], "agreement": {"margin": 0.1, "all methods": {"on_each_member's_sign": {"agree": 4, "disagree": 0, "too_close_to_tell": 1}, "on_each_pair's_order": {"agree": 10, "disagree": 0}}, "screened hybrid against HSE06": {"on_each_member's_sign": {"agree": 4, "disagree": 0, "too_close_to_tell": 1}, "on_each_pair's_order": {"agree": 10, "disagree": 0}, "mean_difference": -0.002, "mean_absolute_difference_as_percent_of_the_mean_size": 8.3, "mean_absolute_difference_in_changes_between_members_as_percent_of_their_mean_size": 7.3}, "r²SCAN+rVV10 against HSE06": {"on_each_member's_sign": {"agree": 4, "disagree": 0, "too_close_to_tell": 1}, "on_each_pair's_order": {"agree": 10, "disagree": 0}, "mean_difference": 0.024, "mean_absolute_difference_as_percent_of_the_mean_size": 10.8, "mean_absolute_difference_in_changes_between_members_as_percent_of_their_mean_size": 10.2}, "rev-vdW-DF2 against HSE06": {"on_each_member's_sign": {"agree": 4, "disagree": 0, "too_close_to_tell": 1}, "on_each_pair's_order": {"agree": 10, "disagree": 0}, "mean_difference": 0.04, "mean_absolute_difference_as_percent_of_the_mean_size": 14.7, "mean_absolute_difference_in_changes_between_members_as_percent_of_their_mean_size": 11.1}}}]}